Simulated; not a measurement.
{"step": "Si2Cl6* → 2 SiCl3*", "covered_by": "Si*, 18 in the cell, or 16.1 a nm²", "face": "CoSi₂(111)", "about": "Part of a network of reactions for the thermal atomic layer deposition of CoSi2 on itself. The slab was cut from the crystal at rev-vdW-DF2's lattice (a = 5.349 Å), and is 10.7 Å thick, with its lowest 50% of atoms held and Si outermost. In rev-vdW-DF2 it had the lowest surface energy of 18 endings of 9 low-index faces that aren't polar, each in its smallest cell, at chemical potentials midway between those of the film's equilibria with its two neighbouring solids. In rev-vdW-DF2's tests of this slab with Cl, CO and an adatom, a finer k-mesh than the energies' moved an energy of adsorption by up to 0.02 eV (1.6%), a wider cell (where the site was the same) by 0.01 eV (1.2%), and more held layers by 0.09 eV (7.5%), where the percentages are of those energies' mean size.", "method": "Plane-wave PAW DFT in our DFT code. rev-vdW-DF2 made the structures and vibrations, from starts that learned potentials proposed, and r²SCAN+rVV10, optB88-vdW and RPBE are single points on those structures. optB88-vdW is close kin to rev-vdW-DF2, so their agreement shows little. RPBE has no dispersion, so it binds large fragments too weakly, to the slab and to each other. A star marks what is adsorbed. Energies are electronic, with no zero-point energy unless they say so. PET-MAD ran with D3 dispersion. The slab is Co36Si72, with its lowest 54 atoms held, in a cell of 1.12 nm² by 32.5 Å, with a dipole correction. Its k-mesh is 2×2 shifted for structures and 3×3 shifted for energies, which are extrapolated from a Gaussian smearing of 0.2 eV. Each energy had a search for lower electronic states. rev-vdW-DF2's also tested for a magnet, and the other methods have spin only where it found one. In a bond or a structure the slab's atoms are marked (s) and the layer's (l), and z is from the slab's highest atom under the layer alone. Atoms count as bonded within 1.22 times the sum of their covalent radii plus 0.1 Å, and hollows of different stacking aren't told apart. Wavenumbers are with the slab held still, so by the reduced mass the stretch of a bond to one of its atoms is too low, by up to about half where that atom is much the lighter. The layer is held still too, so the stretch of a heavy atom's bond to one of its light atoms can be several times too low. The layer serves as the surface. Its atoms stay near their places in the lowest arrangement found in which all touch the slab, and none of the slab's moves by over about 1.8 Å. Each energy is taken against that layer alone. Whatever the equation names is added to the whole layer. Whether such a layer would form, or last at a process's temperature, isn't tested here. Each reactant and product is at its lowest found, in a cell of its own with the whole layer. But Si2Cl6* was sought by landing the free molecule, so a lower form may lie behind a barrier. A path may pass through such a form, and the values still count from the given one.", "the_layer_alone_in_rev-vdW-DF2": {"copies_by_their_bonds": {"Si to 1 Si": 9, "Si to 1 Co and 3 Si": 9}, "contacts_of_bonding_length_between_copies": {"Si–Si": 27}}, "search": "The learned potential PET-MAD began 36 scans and 80 guesses with the bonds half made, and refined the lowest. DFT tried 3 of its lowest paths, and a lower one may exist. Moves between sites are taken to be faster than the step.", "known_errors": ["Against 15 barriers of small molecules on Ru, Rh, Ir and NiAl, derived from measurements (three are those of functionals that match molecular beams, one of them RPBE), the mean absolute error was 0.41 eV (46% of the mean size) in rev-vdW-DF2, 0.50 (55%) in r²SCAN+rVV10, 0.35 (39%) in optB88-vdW and 0.16 (18%) in RPBE. On average rev-vdW-DF2 put the 7 from the gas 0.56 eV (77%) too low, the 5 splittings on the surface 0.29 eV (31%) too low and the 3 recombinations 0.28 eV (22%) too high. In rev-vdW-DF2, 29 differences between them of over 0.2 eV (0.87 on average) were 58% off, and 86% had the right sign. So rev-vdW-DF2 missed our pass mark (0.2 eV and 25%, with differences under 50% off and 85% right in sign). RPBE met it. Trends between faces are barely tested. No measured case had a halogen, a precursor or a large ligand, or was on Mo or a silicide.", "That check is of clean faces. Among spectators only two values were checked, water's binding among O on Ru and CO's barrier to burning among O on Rh (with 0.44 of a layer, against the measured 0.5), and the mean absolute error was 0.18 eV (20% of the mean size) in rev-vdW-DF2, 0.33 (37%) in r²SCAN+rVV10, 0.18 (21%) in optB88-vdW and 0.27 (30%) in RPBE. These are too few for a pass.", "A lower arrangement may exist. A fragment that is no step's reactant has seldom had such a start.", "Of 161 random states and tops on covered faces, a search twice as long from another seed found one lower by over 0.1 eV for 29 (18%), by 1.12 eV at most, and only a higher one for 25. It found one for 1 of the 2 that had none.", "In 14 random cases with no spin in the narrower cells, VASP's r²SCAN+rVV10 gave the saddles' heights over their two ends within 0.008 eV of this program's on average (1.0% of their mean size), and 0.04 eV at worst."], "outcome": "On the lowest proposed path DFT couldn't converge this step's saddle, so the barrier is only an estimate, which may be too high or too low. The top is no stationary point: DFT relaxed it with its reacting coordinates held where PET-MAD's path was highest, and with springs on any other bond within the adsorbate that was about to part. Its distances from the slab were held too, as a first relaxation slid away from that point or was otherwise unsound. ", "in_rev-vdW-DF2": {"apart": {"Si2Cl6*": "no bond to the slab"}, "at_the_top": {"bonds_to_the_slab_Å": {"Si5–Si(l)": [2.67]}, "own_bonds_Å": {"Cl1–Si2": 2.08, "Si2–Cl3": 2.09, "Si2–Cl4": 2.04, "Si5–Cl6": 2.12, "Si5–Cl7": 2.13, "Si5–Cl8": 2.11}, "bader_charge_e": -0.41, "bader_charges_e": {"Cl1": -0.73, "Si2": 2.0, "Cl3": -0.73, "Cl4": -0.7, "Si5": 1.89, "Cl6": -0.71, "Cl7": -0.71, "Cl8": -0.72}, "work_function_eV": {"the_layer_alone": 5.13, "with_it": 5.76}, "wavenumbers_cm-1": "51i 25 29 37 39 42 54 59 64 95 110 115 145 169 170 205 217 228 368 411 445 480 506 561", "structure_Å": "Cl1 0.00 0.00 5.44; Si2 1.02 1.66 6.18; Cl3 -0.03 3.34 5.52; Cl4 0.81 1.60 8.22; Si5 3.87 1.99 5.44; Cl6 4.22 1.97 7.52; Cl7 5.46 0.66 4.99; Cl8 4.25 4.04 5.12; Si(l) 3.48 1.84 2.80"}}, "notes": ["Si2Cl6* is taken as it lands from the gas, with no full bond from its Si to the slab. A form with one may be much lower, and may be the one in which it lands on another face.", "The clean face's top is no saddle.", "In RPBE the reactant lies above the free molecule at this structure, so barriers and rates from that state mean little there."], "run_times": ["a search for a fragment's layers with the learned potential PET-MAD (134 atoms): 4,875 s on 16 vCPUs (AMD EPYC).", "anneals by molecular dynamics, and relaxations with a learned potential, and not DFT (126 atoms): 145 s on one shared H100.", "relaxations with a learned potential, and not DFT (126 atoms): 2 s on one shared H100.", "rev-vdW-DF2 relaxation of a slab in our DFT code, 2 runs (126 atoms): 55 to 87 s each on 16 vCPUs (AMD EPYC).", "rev-vdW-DF2 single point on a slab in our DFT code, with a search for lower electronic states, 4 runs (126 to 134 atoms): 41 to 859 s each on 16 vCPUs (AMD EPYC, Intel Xeon).", "a search for a fragment's poses with the learned potential PET-MAD (134 atoms): 692 s on 16 vCPUs (AMD EPYC).", "a search for a step's saddles with the learned potential PET-MAD (134 atoms): 7,213 s on 16 vCPUs (AMD EPYC).", "rev-vdW-DF2 search for a saddle and its ends in our DFT code, with the learned potential PET-MAD choosing the steps (134 atoms): 6,187 s on 16 vCPUs (AMD EPYC).", "r²SCAN+rVV10 single point on a slab in our DFT code, with a search for lower electronic states, 2 runs (126 to 134 atoms): 205 to 258 s each on 16 vCPUs (AMD EPYC).", "optB88-vdW single point on a slab in our DFT code, with a search for lower electronic states, 2 runs (126 to 134 atoms): 83 to 234 s each on 16 vCPUs (AMD EPYC, Intel Xeon).", "RPBE single point on a slab in our DFT code, with a search for lower electronic states, 2 runs (126 to 134 atoms): 68 to 73 s each on 16 vCPUs (AMD EPYC, Intel Xeon).", "rev-vdW-DF2 relaxation of a held top in our DFT code, with the learned potential PET-MAD choosing the steps (134 atoms): 98 s on 16 vCPUs (AMD EPYC).", "rev-vdW-DF2 force constants of an adsorbate by finite differences in our DFT code, 2 runs (134 atoms): 479 to 734 s each on 16 vCPUs (AMD EPYC, Intel Xeon)."]}